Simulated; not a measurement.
{"material": "LuGa3", "space_group": "Pm-3m (221)", "method": "Plane-wave PAW DFT in our DFT code, on a perfect, fully ordered crystal, which may really be disordered, or stable only at another pressure or temperature. The main method, r²SCAN, relaxed it at 0 K within its space group, and searched its primitive cell for a lower electronic or magnetic state. Its Fermi surface is in r²SCAN, PBEsol, LAK (the meta-GGA of Lebeda, Aschebrock and Kümmel), HSE06 and r²SCAN with spin–orbit coupling, all from that structure and any moments, with no further search. Spin–orbit coupling is left out unless it's named. The interpolated bands were cut into sheets at a row of energies, for a thermal mean at 295 K, and Chambers's formula was summed over the electrons' semiclassical orbits on them, without magnetic breakdown. Except in any section on phonons, the scattering isn't calculated. Every state is assumed to have either the same mean free path λ or the same relaxation time, whose size then cancels from the weak-field Hall coefficient. In r²SCAN, HSE06 and r²SCAN with spin–orbit coupling the sheets are the program's coarser ones, since the run with the usual ones failed. The Hall tensors for assumed scattering in r²SCAN, HSE06 and r²SCAN with spin–orbit coupling, at 295 K, and any bands' parts of them, come instead from further runs, in which our own code summed the weak-field limit of Chambers's formula over the sheets' triangles, with no orbits. Those sheets were cut at the usual accuracy, though in HSE06 without the program's optional refinement.", "definitions": "The Hall tensor R is that of E = (R B) × J, and is negative for electrons. Its mean is a third of its trace. The Hall density is 1/|eR|, from that mean, and counts the carriers only for a single round pocket. ρλ is the resistivity times an equal path, and its mean is that of the mean conductivity. The Hall mobility is the size of the mean R over the mean resistivity, so in an anisotropic metal it mixes directions. It's left out where the anisotropy is extreme, or puts it above the mobility for every choice of axes. The ballistic conductance is per area of the named plane. x lies along a, y in the plane of a and b, and z at right angles to both.", "tests": "Our tests, as shares of a Hall tensor's largest component (or of 0.5e-10 m³/C, if that is more), for assumed scattering: in the main method, finer meshes and sheets moved about 4,000 metals' tensors at 0 K by a median 0.3%, about one in 100 by over 10%, and the worst by 56%. Our own sum over the triangles stands in for the orbits where the usual sheets failed, where ρλ differs over tenfold between directions, or where the tensors at 0 and 295 K lie very far apart. In PBEsol, VASP with BoltzTraP2 repeated 131 cells of up to 8 atoms within a median 2.5% for equal paths and 5% for equal times, though a tenth were over about 20% off, and the worst 73%. The finer settings moved the mean transverse magnetoresistance at 100 T nm by a median 0.3% of itself and up to 20%, where it's over 0.001%. HSE06's k-mesh is twice as coarse as the others', and neither it nor the phonons' meshes were tested.", "lab_check": "Our Hall coefficients missed their lab check, which was fixed beforehand for equal paths. In 15 nonmagnetic compounds at room temperature, two of them silicides and none an aluminide, the main method's differed from the measured ones by a median 59%, with one sign wrong, and 5 of 14 elements' signs were wrong too. For equal times the compounds' differed by 57%, with no sign wrong. With the phonons' own scattering they differed by 39%, with no sign wrong, in the 14 that gave a value. Most of the measurements are of films or were read off figures, and three doubtful ones were left out. Other studies of three of our worst misses, which we looked for only afterwards, differ from those used by up to tenfold and lie nearer to ours, so these figures may overstate our errors up to twofold.", "series": ["The Ga–Lu system: Hall coefficients", "Crystals in Pm-3m with 1 Lu and 3 X in the primitive cell: Hall coefficients"], "with_the_phonons'_scattering": {"method": "The linearised Boltzmann equation was solved at 295 K, at each functional's own 0 K lattice and without spin–orbit coupling, with harmonic phonons and their couplings from density-functional perturbation theory. It leaves out thermal expansion, anharmonicity, defects and all other scattering. The mean free path is ρλ over the resistivity, averaged over three axes.", "by_method": {"r²SCAN": {"Hall_coefficient_1e-10_m3_C": -2.38, "resistivity_uohm_cm": 12.6, "mean_free_path_nm": 7.24, "Hall_mobility_cm2_V_s": 19.0, "cell_lengths_A": [4.162, 4.162, 4.162]}, "PBEsol": {"Hall_coefficient_1e-10_m3_C": -2.19, "resistivity_uohm_cm": 11.7, "mean_free_path_nm": 7.76, "Hall_mobility_cm2_V_s": 19.0, "cell_lengths_A": [4.135, 4.135, 4.135]}, "RPBE": {"Hall_coefficient_1e-10_m3_C": -2.05, "resistivity_uohm_cm": 14.2, "mean_free_path_nm": 6.66, "Hall_mobility_cm2_V_s": 14.0, "cell_lengths_A": [4.267, 4.267, 4.267]}}, "the_resistivity's_lab_check": "This method missed its lab check. At room temperature the main method differed from the measured phonon-limited resistivities of 10 compounds by a factor of 1.6 on average (7 too low). Studies of one compound can differ by 70%. It differed from 16 less certain values, most of which include defects' resistance, by a factor of 1.9 on average (15 too low)."}, "Hall_coefficient_at_295_K_for_assumed_scattering_1e-10_m3_C": {"r²SCAN": {"equal_mean_free_paths": -0.288, "equal_relaxation_times": -2.47}, "PBEsol": {"equal_mean_free_paths": 0.189, "equal_relaxation_times": -2.3}, "LAK": {"equal_mean_free_paths": -0.726, "equal_relaxation_times": -2.65}, "HSE06": {"equal_mean_free_paths": -0.361, "equal_relaxation_times": -2.49}, "r²SCAN with spin–orbit coupling": {"equal_mean_free_paths": -0.244, "equal_relaxation_times": -2.5}}, "its_mean_for_equal_paths": {"sign": "The methods disagree on its sign.", "range_across_methods_1e-10_m3_C": 0.915, "as_percent_of_their_mean_size": 250.0, "equal_times_give_the_opposite_sign_in": ["PBEsol"]}, "from_that_mean": {"r²SCAN": {"sign": "as of electrons", "Hall_density_1e22_per_cm3": 21.7, "Hall_density_per_atom": 3.91, "Hall_mobility_for_each_nm_of_path_cm2_V_s": 0.315}, "LAK": {"sign": "as of electrons", "Hall_density_1e22_per_cm3": 8.6, "Hall_density_per_atom": 1.55, "Hall_mobility_for_each_nm_of_path_cm2_V_s": 0.787}, "HSE06": {"sign": "as of electrons", "Hall_density_1e22_per_cm3": 17.3, "Hall_density_per_atom": 3.12, "Hall_mobility_for_each_nm_of_path_cm2_V_s": 0.396}, "r²SCAN with spin–orbit coupling": {"sign": "as of electrons", "Hall_density_1e22_per_cm3": 25.6, "Hall_density_per_atom": 4.61, "Hall_mobility_for_each_nm_of_path_cm2_V_s": 0.266}}, "by_band_in_r²SCAN_for_equal_paths": {"about": "The bands near the Fermi level, upwards in energy, but for those with next to no part. Two that a screw axis sticks together on a face of the zone count as one.", "bands": [{"percent_of_the_conductivity": 78.2, "part_of_the_mean_Hall_coefficient_1e-10_m3_C": 0.309}, {"percent_of_the_conductivity": 21.8, "part_of_the_mean_Hall_coefficient_1e-10_m3_C": -0.597}]}, "magnetoresistance": {"about": "The rise of the resistivity in a field, in % and to no finer than 0.001, for equal paths. It depends only on the field times the path. A mean is over fields and currents along x, y and z. These values have no lab check.", "transverse_mean": {"r²SCAN": {"100 T nm": 1.5, "1000 T nm": 37.0}, "PBEsol": {"100 T nm": 1.7, "1000 T nm": 40.0}, "LAK": {"100 T nm": 1.5, "1000 T nm": 36.0}, "HSE06": {"100 T nm": 1.5, "1000 T nm": 37.0}, "r²SCAN with spin–orbit coupling": {"100 T nm": 1.5, "1000 T nm": 37.0}}, "longitudinal_mean": {"r²SCAN": {"100 T nm": 1.1, "1000 T nm": 23.0}, "PBEsol": {"100 T nm": 1.2, "1000 T nm": 24.0}, "LAK": {"100 T nm": 1.1, "1000 T nm": 22.0}, "HSE06": {"100 T nm": 1.1, "1000 T nm": 23.0}, "r²SCAN with spin–orbit coupling": {"100 T nm": 1.1, "1000 T nm": 22.0}}}, "Fermi_surface": {"r²SCAN": {"rho_lambda_1e-16_ohm_m2": 9.11, "mean_speed_1e5_m_s": 10.4, "ballistic_conductance_1e15_S_m2": {"(001)": 0.822, "(110)": 0.822, "(111)": 0.807}}, "PBEsol": {"rho_lambda_1e-16_ohm_m2": 9.12, "mean_speed_1e5_m_s": 9.89, "ballistic_conductance_1e15_S_m2": {"(001)": 0.821, "(110)": 0.822, "(111)": 0.807}}, "LAK": {"rho_lambda_1e-16_ohm_m2": 9.23, "mean_speed_1e5_m_s": 10.6, "ballistic_conductance_1e15_S_m2": {"(001)": 0.813, "(110)": 0.813, "(111)": 0.797}}, "HSE06": {"rho_lambda_1e-16_ohm_m2": 9.11, "mean_speed_1e5_m_s": 11.2, "ballistic_conductance_1e15_S_m2": {"(001)": 0.822, "(110)": 0.823, "(111)": 0.808}}, "r²SCAN with spin–orbit coupling": {"rho_lambda_1e-16_ohm_m2": 9.16, "mean_speed_1e5_m_s": 10.3, "ballistic_conductance_1e15_S_m2": {"(001)": 0.818, "(110)": 0.818, "(111)": 0.803}}}, "at_0_K": {"Hall_coefficient_1e-10_m3_C": {"r²SCAN": {"equal_mean_free_paths": -0.137, "equal_relaxation_times": -2.48}}, "largest_change_of_a_component_with_finer_meshes_and_sheets_in_r²SCAN": {"equal_mean_free_paths": {"1e-10_m3_C": 0.001, "percent_of_the_largest_component": 1.0}, "equal_relaxation_times": {"1e-10_m3_C": 0.002, "percent_of_the_largest_component": 0.1}}}, "copper_calculated_likewise": {"Hall_coefficient_at_295_K_1e-10_m3_C": {"with_the_phonons'_scattering": {"r²SCAN": -0.399, "PBEsol": -0.389, "RPBE": -0.477}, "equal_mean_free_paths": {"r²SCAN": -0.357, "PBEsol": -0.358, "LAK": -0.35, "HSE06": -0.375}, "equal_relaxation_times": {"r²SCAN": -0.452, "PBEsol": -0.453, "LAK": -0.444, "HSE06": -0.472}}, "transverse_magnetoresistance_at_100_T_nm_percent": {"r²SCAN": 0.027, "PBEsol": 0.027, "LAK": 0.027, "HSE06": 0.028}}, "structure_in_r²SCAN": {"conventional_cell": {"lengths_A": [4.1624, 4.1624, 4.1624], "angles_deg": [90.0, 90.0, 90.0]}, "primitive_vectors_A": [[4.1624, 0.0, 0.0], [0.0, 4.1624, 0.0], [0.0, 0.0, 4.1624]], "fractional_sites": [["Lu", 0.0, 0.0, 0.0], ["Ga", 0.0, 0.5, 0.5], ["Ga", 0.5, 0.0, 0.5], ["Ga", 0.5, 0.5, 0.0]]}, "run_times": ["r²SCAN relaxation of the crystal, with a search for lower electronic states, in our DFT code (4 atoms): 28 s on 32 vCPUs (AMD EPYC 9755).", "r²SCAN Fermi sheets at 295 K, with their orbits in a magnetic field, in our DFT code, in which at least one calculation stopped for want of memory: 34 s on 16 vCPUs (Intel Xeon).", "r²SCAN Fermi sheets at 295 K, with their orbits in a magnetic field, in our DFT code (4 atoms): 59 s on 16 vCPUs (Intel Xeon).", "r²SCAN Fermi sheets at 0 K, with their orbits in a magnetic field, in our DFT code, 2 runs (4 atoms): 30 to 53 s each on 16 vCPUs (Intel Xeon).", "PBEsol Fermi sheets at 295 K, with their orbits in a magnetic field, in our DFT code (4 atoms): 262 s on 16 vCPUs (Intel Xeon).", "LAK Fermi sheets at 295 K, with their orbits in a magnetic field, in our DFT code (4 atoms): 104 s on 16 vCPUs (AMD EPYC).", "HSE06 Fermi sheets at 295 K, with their orbits in a magnetic field, in our DFT code, in which at least one calculation stopped for want of memory: 69 s on 16 vCPUs (Intel Xeon).", "HSE06 Fermi sheets at 295 K, with their orbits in a magnetic field, in our DFT code (4 atoms): 26 s on 16 vCPUs (AMD EPYC).", "r²SCAN with spin–orbit coupling Fermi sheets at 295 K, with their orbits in a magnetic field, in our DFT code, in which at least one calculation stopped for want of memory: 100 s on 16 vCPUs (Intel Xeon).", "r²SCAN with spin–orbit coupling Fermi sheets at 295 K, with their orbits in a magnetic field, in our DFT code (4 atoms): 28 s on 16 vCPUs (AMD EPYC).", "r²SCAN phonons and their Hall coefficient, in our DFT code (4 atoms): 1,149 s on 32 vCPUs (Intel Xeon).", "PBEsol relaxation of the crystal, with a search for lower electronic states, in our DFT code (4 atoms): 18 s on 32 vCPUs (AMD EPYC 9755).", "PBEsol phonons and their Hall coefficient, in our DFT code (4 atoms): 606 s on 32 vCPUs (Intel Xeon).", "RPBE relaxation of the crystal, with a search for lower electronic states, in our DFT code (4 atoms): 20 s on 32 vCPUs (AMD EPYC).", "RPBE phonons and their Hall coefficient, in our DFT code (4 atoms): 129 s on 32 vCPUs (AMD EPYC).", "r²SCAN Fermi sheets at 295 K, for the sum over their triangles, in our DFT code (4 atoms): 99 s on 16 vCPUs (AMD EPYC 9755).", "HSE06 Fermi sheets at 295 K, for the sum over their triangles, in our DFT code (4 atoms): 58 s on 16 vCPUs (Intel Xeon).", "r²SCAN with spin–orbit coupling Fermi sheets at 295 K, for the sum over their triangles, in our DFT code, 2 runs (4 atoms): 32 to 205 s each on 16 vCPUs (AMD EPYC, Intel Xeon)."]}